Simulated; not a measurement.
{"formula": "Nb2FeSi3", "space_group": "P6_3/mmc", "property": "plasma frequency and Fermi velocity", "method": {"name": "r²SCAN", "program": "The DFT code and BoltzTraP2 26.3.1", "known_error": "In our tests on 28 metals, its plasma frequencies missed the measured ones by 13% in the median and were mostly too high, most of all in the magnets Fe and FeSn, at 1.7 and 2.6 times the measured."}, "notes": ["BoltzTraP2 interpolated the bands from 1729 irreducible k-points. The sums over the Fermi surface are at 300 K, without spin–orbit coupling. The plasma frequency is Drude's, unscreened. All electrons are taken to have one mean free path λ, which isn't calculated. Correlations that make electrons heavier are left out.", "The remaining notes are on the crystal's structure and ground state.", "r²SCAN puts the magnetic metals Cr, Fe and Co too low in energy beside many of their compounds, so one that has been made can seem unstable, most of all where that element is among its competing phases."], "structure": {"cell": {"a": 4.929, "c": 7.488}, "sites": [["Nb", "4f", "1/3", "2/3", 0.0678], ["Fe", "2a", 0, 0, 0], ["Si", "6h", 0.8328, 0.6656, 0.25]], "relaxed_in": "r²SCAN", "starting_structure": "a calculated one from the Open Quantum Materials Database"}, "values": {"plasma_frequency_eV": 2.75, "rms_fermi_velocity_1e5_m_per_s": 3.46, "resistivity_times_mean_free_path_1e-16_ohm_m2": 24.5, "lowest_plasma_frequency_eV": 2.55, "highest_plasma_frequency_eV": 3.11, "resistivity_times_mean_free_path_along_best_axis_1e-16_ohm_m2": 18.0, "resistivity_times_mean_free_path_along_worst_axis_1e-16_ohm_m2": 30.0}, "ground_state": {"method": "r²SCAN", "program": "dft", "energy_above_hull_meV_per_atom": 27, "magnetic_order": "none"}, "notes_on_the_results": {"notes": ["The plasma frequency is 2.55 eV in the ab plane and 3.11 along c, with a root mean square of 2.75. On their own k-mesh, these sums have 0.32 states per eV and atom at the Fermi level.", "The resistivity times λ is 30.0 × 10⁻¹⁶ Ω m² in the ab plane and 18.0 along c, with a harmonic mean of 24.5."]}, "run_times": {"this_property": ["r²SCAN single point with band energies (12 atoms, 384 k-points, bands at 56 k-points): 14 s on 4 vCPUs (AMD EPYC).", "r²SCAN single point with band energies, 9 runs (12 atoms, 384 k-points): from 5 s (bands at 105 k-points) to 14 s (bands at 864 k-points) on 16 vCPUs (AMD EPYC), summing to 1.7 min.", "BoltzTraP2, band interpolation and Boltzmann transport, 5 runs (12 atoms): from 4 s (5 bands, 56 irreducible k-points) to 26 s (6 bands, 1,729 irreducible k-points) on 4 vCPUs (AMD EPYC), summing to 51 s.", "Together these used 31 vCPU-minutes."]}}